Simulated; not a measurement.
{"formula": "Mg4MnTe5", "space_group": "I-4", "property": "phonon spectrum", "method": {"name": "harmonic phonons by finite displacements in r²SCAN+rVV10", "program": "The DFT code for the forces and phonopy 4.13 for the dynamical matrices, with our own scripts for the force constants, their interpolation and the sums", "known_error": "In our tests of r²SCAN on magnetic insulators, mostly with a U, the highest optical frequency at Γ, without any longitudinal shift, was typically 1% from the measured one and at worst 35% (17 crystals), and the entropy, which lacks the spins' part, up to 22% too low (4). Those tests had phonopy's usual interpolation, and not this one, which hasn't been tested against measurement. It's least sure for the softest sound waves, which it can make too stiff or too soft, and so for the displacements, above all in layers, chains or molecules."}, "notes": ["The force constants are from frozen waves at 4 distinct wavevectors, on a superlattice that is at least 12 Å across.", "The LO–TO splitting is from Born charges and ε∞ found by perturbation theory with PBEsol+U, on the crystal as relaxed in PBEsol+U, with a U of 3.9 eV on Mn, so the longitudinal modes and the highest frequency are less sure than the rest.", "The optical frequencies at Γ are without the shift of the longitudinal modes.", "The sums over the modes are given whether or not the crystal survives to each temperature, and leave out anharmonicity, thermal expansion and the spins' part.", "An instability between the calculated wavevectors could be missed, as could a weak one to a uniform strain.", "The Debye temperature is that of a Debye spectrum with the same mean frequency, and can lie far from the usual one, which rests on the sound waves.", "Wavevectors q are in the reciprocal axes of the conventional cell. After ≡ comes the shortest equivalent one.", "The values leave out spin–orbit coupling.", "The remaining notes are on the crystal's structure and ground state.", "Without a U, the gap in r²SCAN+rVV10 of a compound with moments on an open d shell can be several times too narrow.", "With spin–orbit coupling a gap in r²SCAN+rVV10 is usually too narrow, so it needn't be nearer the real one than the gap without.", "r²SCAN+rVV10 can choose the wrong magnetic order, or give one to a crystal that really has none."], "caution": "The crystal's structure or ground state is in some doubt; see the notes after the results.", "values": {"has_imaginary_modes": false, "highest_frequency_cm-1": 283, "optical_frequencies_at_gamma_cm-1": [59, 59, 60, 61, 69, 71, 71, 72, 112, 113, 113, 117, 186, 186, 186, 234, 236, 238, 238, 240, 242, 242, 242, 256, 256, 258, 265], "highest_longitudinal_frequency_at_gamma_cm-1": 282, "frequencies_at_zone_boundary_cm-1": {"q = (1/2, 1/2, 0)": [35, 36, 45, 46, 54, 54, 56, 57, 75, 76, 77, 79, 115, 117, 124, 186, 186, 189, 234, 235, 235, 238, 238, 239, 241, 253, 258, 266, 279, 283], "q = (1/2, 0, 1/2)": [38, 38, 41, 42, 51, 53, 54, 55, 72, 73, 95, 96, 112, 113, 119, 186, 187, 188, 236, 237, 238, 239, 240, 241, 242, 255, 257, 260, 272, 276], "q = (0, 0, 1) ≡ (1, 0, 0)": [48, 48, 49, 50, 53, 54, 54, 56, 56, 56, 98, 98, 99, 102, 124, 186, 188, 188, 235, 235, 235, 235, 237, 237, 237, 263, 263, 272, 282, 283]}, "dispersion_cm-1": {"(ζ, 0, 0)": {"ζ = 0": [0, 0, 0, 59, 59, 60, 61, 69, 71, 71, 72, 112, 113, 113, 117, 186, 186, 189, 234, 236, 238, 240, 240, 242, 242, 251, 256, 258, 265, 282], "ζ = 1/2*": [28, 32, 45, 53, 53, 56, 58, 62, 65, 68, 70, 103, 108, 117, 120, 186, 187, 188, 233, 234, 236, 237, 238, 239, 243, 255, 261, 265, 276, 281], "ζ = 1": [48, 48, 49, 50, 53, 54, 54, 56, 56, 56, 98, 98, 99, 102, 124, 186, 188, 188, 235, 235, 235, 235, 237, 237, 237, 263, 263, 272, 282, 283]}, "(ζ, ζ, 0)": {"ζ = 0": [0, 0, 0, 59, 59, 60, 61, 69, 71, 71, 72, 112, 113, 113, 117, 186, 186, 189, 234, 236, 238, 240, 240, 242, 242, 251, 256, 258, 265, 282], "ζ = 1/4*": [18, 25, 42, 50, 52, 58, 59, 61, 68, 71, 77, 101, 113, 116, 120, 186, 186, 189, 234, 235, 236, 238, 239, 241, 242, 252, 256, 263, 273, 282], "ζ = 1/2": [35, 36, 45, 46, 54, 54, 56, 57, 75, 76, 77, 79, 115, 117, 124, 186, 186, 189, 234, 235, 235, 238, 238, 239, 241, 253, 258, 266, 279, 283]}, "(0, 0, ζ)": {"ζ = 0": [0, 0, 0, 59, 59, 60, 61, 69, 71, 71, 72, 112, 113, 113, 117, 186, 186, 189, 234, 236, 238, 238, 240, 242, 242, 256, 256, 256, 265, 281], "ζ = 1/2*": [44, 44, 45, 46, 46, 46, 61, 61, 62, 63, 84, 112, 112, 112, 116, 187, 187, 188, 237, 237, 238, 239, 240, 240, 241, 257, 257, 259, 268, 278], "ζ = 1": [48, 48, 49, 50, 53, 54, 54, 56, 56, 56, 98, 98, 99, 102, 124, 186, 188, 188, 235, 235, 235, 235, 237, 237, 237, 263, 263, 272, 282, 283]}}, "density_of_states": {"bin_width_cm-1": 20, "percent_of_modes": [0, 5, 19, 10, 3, 12, 1, 0, 0, 10, 0, 17, 12, 10, 1]}, "mean_frequency_cm-1": 153, "mean_frequency_by_element_cm-1": {"Mg": 227, "Mn": 154, "Te": 95}, "debye_temperature_of_the_mean_frequency_K": 294, "widest_gap_cm-1": 61, "branch_groups": [{"branches": 15, "range_cm-1": [0, 124], "kinetic_energy_percent": {"Te": 85}}, {"branches": 3, "range_cm-1": [185, 189], "kinetic_energy_percent": {"Mn": 71, "Te": 28}}, {"branches": 7, "range_cm-1": [233, 244], "kinetic_energy_percent": {"Mg": 84, "Te": 16}}, {"branches": 5, "range_cm-1": [251, 283], "kinetic_energy_percent": {"Mg": 93}}], "zero_point_energy_meV_per_atom": 28.5, "vibrational_free_energy_meV_per_atom": {"50 K": 27, "100 K": 21, "200 K": -3, "298 K": -38, "600 K": -189, "1000 K": -448}, "vibrational_entropy_J_per_K_mol_atoms": {"50 K": 7.1, "100 K": 16.1, "200 K": 29.6, "298 K": 38.7, "600 K": 55.6, "1000 K": 68.3}, "isochoric_heat_capacity_J_per_K_mol_atoms": {"50 K": 9.7, "100 K": 16.5, "200 K": 22.0, "298 K": 23.5, "600 K": 24.6, "1000 K": 24.8}, "isochoric_specific_heat_at_298_K_J_per_g_K": 0.298, "mean_on_site_force_constant_N_per_m": {"Mg": 80, "Mn": 89, "Te": 95}, "rms_displacement_along_one_axis_at_298_K_Å": {"Mg": 0.142, "Mn": 0.139, "Te": 0.13}, "rms_displacement_along_one_axis_at_0_K_Å": {"Mg": 0.064, "Mn": 0.053, "Te": 0.044}, "rms_displacement_by_axis_at_298_K_Å": {"Mg": {"c": 0.143, "perpendicular to c": 0.142}, "Mn": {"c": 0.14, "perpendicular to c": 0.139}, "Te": {"c": 0.131, "perpendicular to c": 0.13}}}, "structure": {"cell": {"a": 10.139, "c": 6.414}, "sites": [["Mg", "8g", 0.1003, 0.299, 0.4995], ["Mn", "2a", 0, 0, 0], ["Te", "2c", 0, 0.5, 0.25], ["Te", "8g", 0.0981, 0.8026, 0.7545]], "relaxed_in": "r²SCAN+rVV10", "starting_structure": "a calculated one, made by putting other elements into a structure from the Materials Project or the Crystallography Open Database and relaxing it with the learned potential PET-OMat"}, "ground_state": {"method": "r²SCAN+rVV10", "program": "dft", "energy_above_hull_meV_per_atom": 11, "magnetic_order": "antiferromagnetic"}, "notes_on_the_results": {"notes": ["For the interpolation, each force constant, apart from the dipoles' part, which is summed by Ewald's method, is shared among its pair's periodic images, with weights that fall as the seventh power of their distance, and the shares are then adjusted to meet Born and Huang's conditions of rotational invariance and zero stress. That leaves the modes at the superlattice's own wavevectors as they were calculated.", "The zone's boundary is listed only where a wave doubles the cell. The softest mode there has 77% of its kinetic energy on Te and 14% on Mn, and moves the atoms mostly perpendicular to c.", "The forces are those of its calculated antiferromagnetic order at 0 K.", "The dispersion's lines are in the reciprocal axes of the conventional cell, and run from Γ up to the wave that doubles the primitive cell. A point with * is interpolated, which is least sure for the lowest branches, and can make a real mode imaginary, or an imaginary one real. At ζ = 0 the longitudinal modes have their shift for that direction.", "The remaining notes are on the crystal's structure and ground state.", "The ground state's band edges weren't searched for again with spin–orbit coupling, so its gap with that may be too wide."]}, "run_times": {"this_property": ["r²SCAN+rVV10 single point, 71 runs (spin-polarised): from 19 s (20 atoms, 32 k-points) to 77 s (40 atoms, 16 k-points) on 16 vCPUs, summing to 49 min.", "PBEsol+U single point, 2 runs (20 atoms, spin-polarised): 18 s (16 k-points) and 38 s (54 k-points) on 4 vCPUs (AMD EPYC).", "PBEsol+U relaxation (20 atoms, 16 k-points, spin-polarised, 4 steps): 13 s on 16 vCPUs (AMD EPYC).", "PBEsol+U single point with band energies, 2 runs (20 atoms, 54 k-points, spin-polarised): 14 s (bands at 3 k-points) and 33 s (bands at 27 k-points) on 16 vCPUs (AMD EPYC).", "PBEsol+U DFPT permittivity and Born charges with their ground state (20 atoms, 24 k-points, further k-points of its own for the field's response, spin-polarised): 62 s on 16 vCPUs (AMD EPYC).", "phonopy, phonon spectrum and thermal properties from given force constants (10 atoms): 2 s on 4 vCPUs (AMD EPYC).", "phonopy, phonon spectrum and thermal properties from given force constants (10 atoms): 10 s on 1 vCPU (Intel Xeon).", "phonopy, phonon density of states from given force constants (10 atoms): 4 s on 1 vCPU (Intel Xeon).", "phonopy, phonon dispersion from given force constants (10 atoms): 1 s on 1 vCPU (Intel Xeon).", "Together these used 14 vCPU-hours."]}}